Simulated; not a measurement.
{"formula": "Zn2PdF8", "space_group": "C2/m", "property": "electric field gradients and quadrupole couplings", "method": {"name": "r²SCAN", "program": "dft", "known_error": "In our tests on 74 crystals, 83 quadrupole couplings of various elements lay typically 10% from the measured ones, and within 25% four times in five, though small ones can be far off."}, "notes": ["The gradients are for atoms at rest. Vzz is the tensor's principal value of largest size. A coupling is the size of eQVzz/h, for the isotope's tabulated quadrupole moment Q (Stone, IAEA, INDC(NDS)-0833, 2021). A site's number counts its element's sites in the structure's order.", "The remaining notes are on the crystal's structure and ground state.", "In our tests on compounds of Rh, Ir, Pd, Pt or Au with oxygen or a halogen, the gap in r²SCAN was typically 30 to 50% narrower than HSE06's, which may itself be too wide."], "structure": {"cell": {"a": 9.19, "b": 6.773, "c": 4.188, "beta": 91.94}, "sites": [["Zn", "4i", 0.3791, 0, 0.2353], ["Pd", "2a", 0, 0, 0], ["F", "4i", 0.1687, 0, 0.2823], ["F", "4i", 0.4025, 0, 0.7369], ["F", "8j", 0.103, 0.2026, 0.7774]], "relaxed_in": "r²SCAN", "starting_structure": "a calculated one from the Alexandria database"}, "values": {"sites": {"Zn": {"Vzz_1e21_V_per_m2": -2.93, "asymmetry": 0.29, "Vzz_axis": "along a (towards a neighbouring F)", "isotope": "67Zn", "quadrupole_coupling_size_MHz": 8.65, "highest_NQR_line_MHz": 2.55}, "Pd": {"Vzz_1e21_V_per_m2": null}, "F1": {"Vzz_1e21_V_per_m2": 22.9, "asymmetry": 0.21}, "F2": {"Vzz_1e21_V_per_m2": -9.17, "asymmetry": 0.67}, "F3": {"Vzz_1e21_V_per_m2": 23.8, "asymmetry": 0.13}}}, "ground_state": {"method": "r²SCAN", "program": "dft", "energy_above_hull_meV_per_atom": 58, "magnetic_order": "none"}, "notes_on_the_results": {"notes": ["In 10²¹ V/m², Vzz comes out as −3.41 (asymmetry 0.44) at Pd. That isn't given as a value, since it's what is left of large parts that cancel, on which our codes have disagreed."]}, "run_times": {"this_property": ["r²SCAN single point with electric field gradients (11 atoms, 288 k-points): 16 s on 4 vCPUs (AMD EPYC)."]}}